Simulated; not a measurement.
{"formula": "Rb2SeI2Br4", "space_group": "I4/m", "property": "effective masses", "method": {"name": "r²SCAN+rVV10 without spin–orbit coupling or phonons, as the bare bands' conductivity masses, averaged over each edge's carriers at 300 K", "program": "The DFT code and BoltzTraP2 26.3.1", "known_error": "In our tests against HSE06 with spin–orbit coupling, r²SCAN's mean masses were 8% off for the electrons of 12 semiconductors and 13% off for the holes of nine, which were mostly too light."}, "notes": ["A carrier's mass is the harmonic mean over directions.", "The distance to the next band is the least at one k-point, among the states within 0.1 eV of the edge.", "Spin–orbit coupling on its heavy atoms can change the masses markedly.", "Spin–orbit coupling splits a degenerate valence top, and can make the holes' density-of-states mass lighter.", "Coordinates of k are in the reciprocal axes of the conventional cell.", "The remaining notes are on the crystal's structure and ground state.", "The gap of a halide in r²SCAN+rVV10 is typically 25 to 35% too narrow, by our tests.", "With spin–orbit coupling a gap in r²SCAN+rVV10 is usually too narrow, so it needn't be nearer the real one than the gap without."], "caution": "Some of these results are doubtful; see the notes after them.", "values": {"electron_mass_mₑ": 0.35, "electron_masses_by_direction_mₑ": {"in the ab plane": 0.44, "along c": 0.25}, "electron_density_of_states_mass_mₑ": 0.89, "effective_density_of_conduction_states_at_300_K_per_cm3": 2.1e+19, "conduction_bottom_at": "zone-boundary point k = (0.5, 0, 0.5)", "distance_to_the_next_conduction_band_eV": 1.19, "hole_mass_mₑ": 1.2, "hole_masses_by_direction_mₑ": {"in the ab plane": 2.0, "along c": 0.65}, "hole_density_of_states_mass_mₑ": 3.4, "effective_density_of_valence_states_at_300_K_per_cm3": 1.6e+20, "valence_top_at": "Γ", "distance_to_the_next_valence_band_eV": 0.0}, "structure": {"cell": {"a": 7.582, "c": 10.926}, "sites": [["Rb", "4d", 0, 0.5, 0.25], ["Se", "2a", 0, 0, 0], ["I", "4e", 0, 0, 0.2564], ["Br", "8h", 0.2159, 0.2644, 0]], "relaxed_in": "r²SCAN+rVV10", "starting_structure": "a calculated one, made by putting other elements into a structure from the Materials Project or the Crystallography Open Database and relaxing it with the learned potential PET-OMat"}, "ground_state": {"method": "r²SCAN+rVV10", "program": "dft", "energy_above_hull_meV_per_atom": 21, "magnetic_order": "none"}, "notes_on_the_results": {"notes": ["Two bands meet at the valence top, to within 5 meV.", "HSE06 puts the valence top at zone-boundary point k = (0, 0, 1), so the holes' masses may differ from these."]}, "run_times": {"this_property": ["r²SCAN+rVV10 single point with band energies (9 atoms, 3×3×3 k-mesh, bands at 34 k-points): 13 s on 4 vCPUs (Intel Xeon).", "r²SCAN+rVV10 single point with band energies, 5 runs (9 atoms, 3×3×3 k-mesh): from 7 s (bands at 210 k-points) to 18 s (bands at 320 k-points) on 16 vCPUs (Intel Xeon), summing to 62 s.", "BoltzTraP2, band interpolation and Boltzmann transport (9 atoms, 4 bands, 698 irreducible k-points): 24 s on 4 vCPUs (Intel Xeon).", "Together these used 19 vCPU-minutes."]}}